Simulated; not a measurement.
{"material": "amorphous Si₅₀Se₅₀", "family": "selector and phase-change alloys", "design": {"base": "Se", "second": "Si", "second_percent": 50, "third": null, "third_percent": 0, "fourth": null, "fourth_percent": 0}, "nominal_atomic_percent": {"Se": 50.0, "Si": 50.0}, "method": "A learned potential (a NEP) cooled 6 melts of about 100 atoms (starting temperature 1200 K) at 0.7 K/ps, under 0.3 GPa, and another, PET-MAD, annealed them. r²SCAN+rVV10 then relaxed each glass's atoms and volume at 0 K. The melts were cooled under a load, which was chosen to bring six trial glasses near their measured densities. So fast a quench leaves more disorder than a real glass has, and the composition may really crystallise or unmix. VASP then calculated the cells in r²SCAN+rVV10 at one k-point, without spin. A learned potential proposes how the ions follow a strain or a field, and directions in which it slides are pinned. That can leave one cell's modulus a fifth too high. The moduli are Voigt's averages, an upper bound. Neighbours are counted within 0.4 Å of the sum of their covalent radii but not across four-membered rings, and their means are over the atoms. The mean bond length averages each kind of bond's median. The formation energy is from the elements' crystals and molecules, with no correction. The electrons' responses are plain r²SCAN's. The spectrum is of independent electrons on a finer mesh, with the empty bands raised by HSE06's shift. Tauc's line is fitted where α is 100,000 to 400,000 per cm. The index is at 1550 nm, from that spectrum alone. The index leaves out the defects' absorption, below the Tauc gap or under 0.25 eV in r²SCAN. A nearly gapless cell's index can be a fifth from the others'.", "check_against_measurements": {"summary": "Against measurements on chalcogenide films and glasses, this method's mean error, and its root-mean-square error in a change, were: density 3% low and 4% (32 cases, and 1 with no value); Young's modulus 14% low and 20% (32 cases); index 7% high and 11% (18 cases); dielectric constant κ 4% high and 24% (8 cases, and 2 with no value); Tauc gap 22% low and 29% (27 cases). Over amorphous materials of all sorts, they were 1% high and 2% for 50 bond lengths, and 1% high and 13% for 53 coordination numbers. Between like materials the Tauc gap did no better than predicting no change. There were too few cases to judge dielectric constant κ. No formation energy or thermal conductivity was compared.", "properties": {"density": {"bar": "met", "least_change_taken_as_resolved": "10%"}, "Young's modulus": {"bar": "missed, with an error in a change of 20%, against a bar of 13% and 44% for predicting no change", "least_change_taken_as_resolved": "22%"}, "refractive index": {"bar": "missed, with an error in a change of 11%, against a bar of 3.5% and 22% for predicting no change", "least_change_taken_as_resolved": "13%"}, "mean bond length": {"bar": "missed, with an error in a change of 2.7% among films, against a bar of 2% and 22% for predicting no change", "least_change_taken_as_resolved": "4%"}, "mean coordination number": {"bar": "missed, with an error in a change of 13% (15% among films), against a bar of 10% and 69% for predicting no change", "least_change_taken_as_resolved": "17%"}}, "failed": {"Tauc gap, between like materials": "an error in a change of 29%, against a bar of 9% and 24% for predicting no change"}}, "remarks": ["Tauc's line is fitted to the cells' mean r²SCAN spectrum of independent electrons, raised by that much, where α is 100,000 to 400,000 cm⁻¹."], "density_g_per_cm3": {"mean": 3.229, "standard_error": 0.059, "cells": 6}, "youngs_modulus_gpa": {"mean": 32.461, "standard_error": 1.677, "cells": 6}, "refractive_index": {"mean": 2.543, "standard_error": 0.046, "cells": 4}, "static_dielectric_constant": {"mean": 8.252, "standard_error": 0.37, "cells": 4}, "tauc_gap_ev": {"mean": 1.872, "standard_error": 0.092, "cells": 4}, "mean_coordination": {"mean": 3.007, "standard_error": 0.004, "cells": 6}, "mean_bond_length_angstrom": {"mean": 2.321, "standard_error": 0.001, "cells": 6}, "formation_energy_ev_per_atom": {"mean": -0.23, "standard_error": 0.004, "cells": 6}, "neighbours": {"Se": {"Si": {"number": 2.03, "median_distance_angstrom": 2.301}}, "Si": {"Se": {"number": 2.03, "median_distance_angstrom": 2.301}, "Si": {"number": 1.953, "median_distance_angstrom": 2.364}}}, "spectrum": {"note": "Near and below the gap it includes the defect states that so fast a quench leaves.", "photon_energy_ev": [0.9, 1.4, 1.9, 2.4, 2.9, 3.4, 3.9, 4.4, 4.9], "epsilon_2": [0.13, 0.215, 0.856, 1.412, 2.743, 4.197, 5.916, 7.353, 8.543]}, "notes_on_the_results": {"remarks": ["HSE06's highest filled and lowest empty levels at Γ, which may be a defect's, lie 0.62, 1.23, 1.08, 1.06 eV apart in the cells. It puts the six levels on each side of the gap 0.49 eV further apart, on average, than r²SCAN does.", "The cells' own indices are 2.501, 2.494, 2.676, 2.498, and those cells' mean density is 3.233 g/cm³."]}, "run_times": ["melt and quench on a learned NEP in LAMMPS, and an anneal on PET-MAD-S 1.6, 6 runs (100 atoms): 716 to 774 s each on 4 vCPUs (Intel Xeon).", "r²SCAN+rVV10 relaxation in VASP, 6 runs (100 atoms): 375 to 1,194 s each on 16 vCPUs (AMD EPYC, Intel Xeon).", "r²SCAN response to a field in VASP, 4 runs (100 atoms): 1,224 to 2,171 s each on 16 vCPUs (AMD EPYC, Intel Xeon).", "r²SCAN+rVV10 force constants in VASP, 4 runs (100 atoms): 396 to 825 s each on 16 vCPUs (Intel Xeon).", "r²SCAN+rVV10 elastic constants in VASP, 6 runs (100 atoms): 551 to 1,313 s each on 16 vCPUs (AMD EPYC, Intel Xeon).", "HSE06 levels in VASP, 4 runs (100 atoms): 83 to 147 s each on 16 vCPUs (AMD EPYC, Intel Xeon).", "r²SCAN optical spectrum in VASP, 4 runs (100 atoms): 344 to 493 s each on 16 vCPUs (AMD EPYC, Intel Xeon)."]}